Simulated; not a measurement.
{"material": "amorphous SiO₂/largely crystalline HfO₂ with an oxide layer of 50% Gd and 50% Ta", "family": "dipole layers between amorphous silica and largely crystalline hafnia", "design": {"dopant": "Gd", "codopant": "Ta", "share": 50}, "added_cations_1e14_per_cm2": {"Gd": 3.63, "Ta": 3.63}, "method": "Learned potentials made this structure. NEP89 quenched the two films, and PET-MAD relaxed them, and then, with every mass set to 25 u, melted the middle of the stack at 5000 K, held it at 3200 K for 4.5 ps, cooled it to 1400 K in 9 ps and then to 100 K, and relaxed it. r²SCAN in VASP at 420 eV (PAW, Γ point, dipole correction) then relaxed it for up to 12 steps, towards 0.12 eV/Å. Atoms tagged 0 stayed where the potentials put them, and those tagged 2 moved as one body. A threshold shift is the vacuum step of a blank, which is the same stack with a layer of HfO₂, less this stack's. The learned potential is poor for open 4f shells, so it melted Y in place of Gd, and only the DFT relaxation tells the two apart. There Gd is trivalent, with its 4f electrons held in the core, so their levels are left out of the gap. Our DFT code has no PAW file of Eu, Gd or Yb with 4f in the core, so VASP calculated these cells. The undoped ones are our DFT code's.", "check_against_measurements": "This method missed its check: for six elements, differences between mean shifts were 0.32 V off, where 0.25 was allowed and predicting no change gives 0.44. That supports a large change's direction, and not its size. The other quantities are unchecked. Measured with Gd alone, in other stacks: about −0.35 V from a cap of unknown dose, though +0.11 V without the gate's silicon overlayer (Caraveo-Frescas et al., Applied Physics Letters, 2012).", "limits": "There is no silicon channel, gate metal or fixed charge, and the layer was put at the interface by hand. The potentials have no explicit long-range electrostatics. PET-MAD's energies favour large dipoles more than r²SCAN's do, so it probably exaggerates differences between layers. The slab's free faces can set its gap. The melt's height is fixed by an assumed volume for each oxide, which the added thickness mostly repeats.", "note": "This is one small glass. Its step scatters from glass to glass by 0.6 to 1.2 V, depending on the layer, so only the mean of many is a prediction. A state's shares are of its weight inside VASP's PAW spheres, and another division would give other shares.", "zero_of_the_shifts": "The blank only adds HfO₂ to HfO₂, which should shift nothing, yet its vacuum step lies 0.26 ± 0.05 V from that of the stack with no layer, for an unknown cause. So the zero of these shifts is unsure by about that much, and those from the blank were mostly more negative than the measured ones. This layer's mean shift is negative from the blank and positive from the stack with no layer, so the calculation doesn't show which way it moves a threshold.", "threshold_shift_of_all_cells_V": {"mean": -0.164, "standard_error": 0.07, "cells": 128, "mean_from_the_stack_with_no_layer": 0.1}, "r2SCAN": {"vacuum_step_hafnia_less_silica_eV": -0.846, "slab_gap_eV": 4.088, "highest_filled_state_shares": {"O": 0.9, "Si": 0.0, "Hf": 0.05, "Gd": 0.02, "Ta": 0.02}, "lowest_empty_state_shares": {"O": 0.17, "Si": 0.0, "Hf": 0.24, "Gd": 0.04, "Ta": 0.55}, "threshold_shift_V": -0.655, "largest_force_left_eV_per_angstrom": 0.117, "dopants": {"Gd": {"effective_coordination_number": 5.15, "oxygen_bond_angstrom": 2.276, "share_of_its_oxygens_on_Si": 0.35, "share_of_its_oxygens_on_Hf": 0.45}, "Ta": {"effective_coordination_number": 5.27, "oxygen_bond_angstrom": 1.959, "share_of_its_oxygens_on_Si": 0.25, "share_of_its_oxygens_on_Hf": 0.55}}, "Si_O_Si_bridges": 43, "oxygens_on_one_Si": 10, "O_O_bonds": 0}, "structure_from_the_learned_potentials": {"cell_angstrom": [10.5, 10.5, 30.0], "elements": "O Si O O O O Si O O O Si O O O Si O O Si O Si O Si O O O Si O Si Si O Si Si O O O O Si O O O O O Si O O O O O Si Si Si Si O O O O O O O O Si O O Si Si Si O O Si O Si O O Hf O Hf Hf Hf Hf O Hf O Hf Hf O O Hf O Hf O Hf O Hf O O Hf O O O Hf O Hf O O O O O O O O O O Hf O O O O O O O O O O O Hf Hf Hf O Hf O O Hf O O O O Hf O Hf O Hf O O O Gd Gd Ta O O Gd O O O O O Ta O O Gd O O Ta O O O O O Ta", "tags": "010100001001101001000101011101000010001111011110110101011011111010010011112211221221121212112222111112212221122121222111122212211112121112222121111111111111111111111111", "positions_angstrom": [[2.121, 7.28, 5.491], [6.608, 8.746, 10.165], [10.264, 1.556, 8.226], [6.388, 3.022, 13.272], [2.691, 8.242, 7.981], [8.355, 8.876, 7.046], [4.831, 10.38, 6.375], [0.05, 10.174, 6.266], [5.92, 7.623, 11.169], [6.27, 8.581, 8.614], [0.687, 0.964, 7.003], [3.464, 8.649, 11.764], [1.43, 2.721, 10.172], [10.127, 7.461, 5.862], [2.533, 7.344, 11.38], [0.096, 8.623, 8.278], [5.405, 4.219, 6.641], [6.868, 3.932, 12.064], [1.073, 3.748, 7.831], [0.381, 2.865, 8.986], [3.674, 9.359, 5.797], [8.79, 2.313, 10.82], [3.021, 3.514, 5.968], [10.389, 9.258, 11.842], [0.8, 4.905, 5.508], [3.605, 5.037, 15.616], [7.863, 6.231, 15.112], [1.764, 3.579, 13.652], [0.868, 6.426, 6.075], [7.271, 2.84, 10.867], [1.425, 3.586, 6.256], [3.498, 0.993, 8.598], [4.831, 1.484, 5.901], [4.603, 10.494, 7.968], [8.202, 8.796, 10.394], [6.742, 6.724, 6.884], [9.913, 8.779, 6.816], [4.023, 2.496, 8.2], [3.361, 1.129, 10.227], [3.894, 3.724, 10.447], [1.331, 9.456, 14.177], [9.32, 2.417, 12.397], [6.857, 8.356, 7.128], [5.887, 5.008, 11.406], [3.552, 6.166, 10.978], [9.553, 3.319, 9.808], [8.268, 4.743, 12.499], [1.055, 6.288, 7.694], [4.675, 5.14, 10.36], [9.43, 3.873, 13.217], [1.317, 7.613, 8.584], [0.498, 8.494, 13.142], [0.813, 2.128, 5.853], [1.505, 7.298, 12.66], [2.126, 0.716, 7.745], [5.341, 8.957, 13.547], [9.366, 0.723, 14.991], [6.137, 9.443, 6.132], [8.01, 9.914, 12.804], [1.496, 7.456, 10.152], [5.083, 8.814, 11.961], [8.96, 0.721, 10.617], [5.167, 5.05, 15.269], [5.452, 5.758, 7.255], [8.905, 9.813, 11.455], [3.242, 7.932, 6.463], [4.287, 6.706, 6.648], [5.754, 9.949, 10.947], [4.372, 2.923, 6.657], [5.309, 5.519, 8.861], [2.861, 2.575, 10.888], [9.788, 8.2, 14.209], [2.906, 2.57, 19.194], [6.64, 5.647, 16.45], [2.647, 3.339, 22.488], [4.397, 4.753, 22.973], [4.367, 3.833, 18.45], [9.643, 0.803, 20.49], [4.396, 10.0, 22.987], [6.151, 5.865, 22.693], [6.258, 6.352, 20.106], [9.646, 3.335, 22.492], [0.896, 4.75, 22.973], [2.552, 6.341, 20.483], [6.708, 0.441, 18.614], [2.646, 0.613, 22.691], [9.562, 6.365, 20.24], [4.396, 8.626, 24.459], [0.889, 8.834, 18.988], [7.893, 3.378, 24.446], [6.327, 1.249, 20.54], [5.017, 5.724, 18.244], [9.648, 2.084, 24.075], [2.646, 8.587, 22.503], [4.393, 3.381, 24.444], [0.898, 9.999, 22.987], [9.745, 10.169, 18.904], [7.817, 4.93, 20.777], [0.978, 10.122, 20.854], [1.065, 3.726, 19.274], [4.462, 0.448, 20.803], [7.899, 4.751, 22.977], [0.896, 6.185, 24.504], [7.821, 10.325, 20.9], [4.397, 0.942, 24.504], [6.144, 3.341, 22.489], [6.144, 8.588, 22.504], [2.586, 5.024, 18.985], [6.478, 3.634, 17.293], [0.897, 0.941, 24.505], [0.9, 3.379, 24.444], [8.263, 2.224, 20.173], [2.647, 7.332, 24.083], [7.465, 5.794, 18.437], [7.902, 6.185, 24.507], [9.646, 0.608, 22.696], [6.149, 0.613, 22.693], [0.72, 2.117, 20.419], [3.308, 3.79, 16.668], [6.049, 7.597, 16.489], [0.828, 7.454, 20.538], [9.648, 5.863, 22.689], [9.645, 8.584, 22.502], [4.397, 6.186, 24.503], [7.915, 3.827, 18.979], [7.895, 9.998, 22.989], [6.147, 2.089, 24.074], [7.886, 7.483, 20.507], [2.53, 0.946, 20.358], [9.774, 4.63, 18.949], [4.644, 1.812, 17.508], [2.648, 2.089, 24.073], [3.961, 9.227, 16.818], [2.646, 5.865, 22.688], [0.917, 5.02, 20.894], [2.88, 7.783, 19.023], [2.56, 1.576, 16.998], [7.897, 0.94, 24.509], [9.648, 7.331, 24.083], [0.897, 8.626, 24.459], [6.149, 7.334, 24.084], [4.452, 5.602, 20.88], [7.892, 8.625, 24.46], [5.676, 8.037, 19.101], [7.447, 8.216, 14.688], [7.877, 8.836, 18.668], [6.474, 1.631, 17.161], [2.732, 4.715, 14.276], [9.05, 3.372, 14.733], [7.597, 1.344, 13.77], [3.331, 6.525, 16.292], [3.259, 0.968, 15.326], [1.115, 2.678, 14.832], [9.74, 7.582, 18.677], [0.798, 2.861, 17.431], [10.338, 9.485, 15.746], [0.916, 8.587, 16.921], [2.54, 2.694, 12.489], [3.48, 9.524, 14.78], [2.238, 0.117, 18.588], [8.546, 2.285, 17.287], [10.072, 2.21, 16.01], [0.45, 4.378, 13.035], [5.875, 3.047, 19.66], [8.613, 9.075, 16.416], [6.546, 0.73, 15.585], [0.722, 0.615, 16.462], [4.333, 7.645, 17.644]]}, "structure_after_r2SCAN": {"cell_angstrom": [10.5, 10.5, 30.0], "elements": "O Si O O O O Si O O O Si O O O Si O O Si O Si O Si O O O Si O Si Si O Si Si O O O O Si O O O O O Si O O O O O Si Si Si Si O O O O O O O O Si O O Si Si Si O O Si O Si O O Hf O Hf Hf Hf Hf O Hf O Hf Hf O O Hf O Hf O Hf O Hf O O Hf O O O Hf O Hf O O O O O O O O O O Hf O O O O O O O O O O O Hf Hf Hf O Hf O O Hf O O O O Hf O Hf O Hf O O O Gd Gd Ta O O Gd O O O O O Ta O O Gd O O Ta O O O O O Ta", "tags": "010100001001101001000101011101000010001111011110110101011011111010010011112211221221121212112222111112212221122121222111122212211112121112222121111111111111111111111111", "positions_angstrom": [[2.121, 7.28, 5.491], [6.657, 8.73, 10.154], [10.264, 1.556, 8.226], [6.476, 3.026, 13.318], [2.691, 8.242, 7.981], [8.355, 8.876, 7.046], [4.831, 10.38, 6.375], [0.05, 10.174, 6.266], [5.995, 7.588, 11.147], [6.27, 8.581, 8.614], [0.687, 0.964, 7.003], [3.534, 8.615, 11.672], [1.453, 2.733, 10.153], [10.127, 7.461, 5.862], [2.598, 7.311, 11.339], [0.096, 8.623, 8.278], [5.405, 4.219, 6.641], [6.93, 3.916, 12.087], [1.073, 3.748, 7.831], [0.381, 2.865, 8.986], [3.674, 9.359, 5.797], [8.844, 2.304, 10.816], [3.021, 3.514, 5.968], [10.47, 9.22, 11.75], [0.8, 4.905, 5.508], [3.84, 5.053, 15.518], [8.1, 6.13, 14.993], [1.887, 3.642, 13.608], [0.868, 6.426, 6.075], [7.314, 2.784, 10.913], [1.425, 3.586, 6.256], [3.498, 0.993, 8.598], [4.831, 1.484, 5.901], [4.603, 10.494, 7.968], [8.258, 8.792, 10.316], [6.742, 6.724, 6.884], [9.913, 8.779, 6.816], [4.023, 2.496, 8.2], [3.366, 1.116, 10.221], [3.946, 3.701, 10.396], [1.43, 9.445, 14.07], [9.453, 2.429, 12.354], [6.857, 8.356, 7.128], [5.945, 4.966, 11.396], [3.602, 6.118, 10.984], [9.555, 3.334, 9.789], [8.352, 4.714, 12.467], [1.055, 6.288, 7.694], [4.727, 5.112, 10.359], [9.535, 3.876, 13.196], [1.317, 7.613, 8.584], [0.585, 8.477, 13.058], [0.813, 2.128, 5.853], [1.592, 7.266, 12.626], [2.126, 0.716, 7.745], [5.39, 8.822, 13.539], [9.574, 0.649, 14.905], [6.137, 9.443, 6.132], [8.099, 9.852, 12.742], [1.535, 7.407, 10.135], [5.14, 8.767, 11.95], [9.031, 0.716, 10.598], [5.386, 5.108, 15.094], [5.452, 5.758, 7.255], [8.982, 9.783, 11.388], [3.242, 7.932, 6.463], [4.287, 6.706, 6.648], [5.814, 9.926, 10.96], [4.372, 2.923, 6.657], [5.309, 5.519, 8.861], [2.896, 2.581, 10.855], [9.912, 8.143, 14.135], [3.236, 2.439, 19.098], [6.893, 5.488, 16.315], [3.022, 3.038, 22.294], [4.772, 4.452, 22.78], [4.654, 3.712, 18.318], [10.005, 0.637, 20.352], [4.772, 9.699, 22.793], [6.526, 5.564, 22.499], [6.63, 6.095, 20.014], [10.021, 3.034, 22.298], [1.272, 4.45, 22.78], [2.897, 6.14, 20.353], [6.963, 0.265, 18.527], [3.022, 0.312, 22.497], [9.929, 6.152, 20.118], [4.771, 8.325, 24.265], [1.221, 8.644, 18.862], [8.268, 3.077, 24.252], [6.7, 1.09, 20.416], [5.318, 5.568, 18.055], [10.023, 1.783, 23.882], [3.021, 8.286, 22.31], [4.768, 3.08, 24.25], [1.273, 9.698, 22.793], [10.118, 10.006, 18.777], [8.182, 4.68, 20.638], [1.348, 9.911, 20.691], [1.401, 3.555, 19.126], [4.818, 0.326, 20.636], [8.274, 4.45, 22.783], [1.272, 5.884, 24.31], [8.188, 10.111, 20.725], [4.772, 0.641, 24.31], [6.519, 3.04, 22.296], [6.52, 8.287, 22.31], [2.874, 4.898, 18.814], [6.761, 3.482, 17.042], [1.273, 0.64, 24.312], [1.275, 3.078, 24.25], [8.611, 2.025, 20.027], [3.022, 7.031, 23.889], [7.747, 5.56, 18.317], [8.278, 5.884, 24.313], [10.022, 0.307, 22.502], [6.524, 0.312, 22.499], [1.066, 1.926, 20.257], [3.633, 3.763, 16.539], [6.384, 7.468, 16.487], [1.182, 7.228, 20.397], [10.023, 5.562, 22.495], [10.02, 8.283, 22.308], [4.772, 5.885, 24.309], [8.264, 3.624, 18.8], [8.271, 9.697, 22.795], [6.522, 1.788, 23.88], [8.25, 7.22, 20.406], [2.88, 0.785, 20.214], [10.108, 4.464, 18.835], [4.863, 1.699, 17.358], [3.023, 1.788, 23.879], [4.386, 9.169, 16.888], [3.021, 5.564, 22.494], [1.29, 4.801, 20.754], [3.211, 7.646, 18.977], [2.816, 1.407, 16.897], [8.272, 0.639, 24.315], [10.024, 7.03, 23.889], [1.272, 8.325, 24.265], [6.524, 7.033, 23.891], [4.8, 5.237, 20.669], [8.267, 8.324, 24.266], [5.992, 7.808, 19.134], [7.612, 8.158, 14.646], [8.19, 8.677, 18.62], [6.695, 1.484, 17.098], [2.863, 4.775, 14.23], [9.206, 3.312, 14.701], [7.71, 1.299, 13.729], [3.603, 6.571, 16.18], [3.414, 0.658, 15.265], [1.312, 2.661, 14.752], [10.088, 7.406, 18.578], [1.109, 2.726, 17.315], [10.556, 9.414, 15.677], [1.262, 8.506, 16.764], [2.627, 2.757, 12.444], [3.548, 9.117, 14.887], [2.546, -0.013, 18.449], [8.83, 2.158, 17.247], [10.312, 2.124, 15.912], [0.547, 4.419, 13.018], [6.262, 2.829, 19.389], [8.858, 8.975, 16.381], [6.792, 0.53, 15.547], [0.928, 0.528, 16.385], [4.694, 7.539, 17.634]]}, "run_times": ["melt and quench of 2 cells with the learned potential PET-MAD, 64 runs (168 atoms): 2,312 to 5,656 s each on 4 vCPUs (AMD EPYC, Intel Xeon).", "r²SCAN relaxation in VASP, 128 runs (168 atoms): 1,260 to 5,704 s each on 16 vCPUs (AMD EPYC, Intel Xeon).", "HSE06 single point in VASP, 4 runs (168 atoms): 2,047 to 4,325 s each on 16 vCPUs (AMD EPYC)."]}